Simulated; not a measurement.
{"formula": "La4NiAu3", "space_group": "Pmm2", "property": "relaxed structure and formation energy", "method": {"name": "r²SCAN", "program": "our DFT code", "known_error": "On alloys and other crystals with few anions or none in our tests, it missed measured formation enthalpies by 0.05 eV per atom and volumes by 1.5% on average. Its competing phases and elements may have used any of our builds. Put on one zero, their energies agreed within 0.13 meV per atom in nine of ten, but about one magnetic run in fifty ended in another state."}, "notes": ["A learned potential took the relaxation's first steps, and DFT finished it. No distortion of lower symmetry was looked for, except any that an order of spins or orbitals brings, so the crystal may be unstable against one.", "The values with spin–orbit coupling rest on a further run, with no atom moved. All the others leave it out. In our tests on six compounds, our DFT code and VASP differed by 0.01 eV per atom on average in the coupling's effect on the formation energy.", "The hull is built from a list of measured and predicted phases of these elements, in the same method. Most of those were relaxed by a learned potential and then loosely by DFT, which in a few left the potential's cell as it was.", "In our tests the cohesive energies of 22 transition metals missed by 0.4 eV per atom on average, and a compound carries its elements' errors in proportion.", "The states at the Fermi level are averaged over about 0.1 eV.", "A label such as La1 counts that element's sites, in the structure's order.", "The formation energy is relative to double hcp La, ferromagnetic fcc Ni and fcc Au.", "Our list of phases has no other structure of this formula, so none was compared."], "structure": {"cell": {"a": 3.982, "b": 4.746, "c": 11.272}, "sites": [["La", "1a", 0, 0, 0], ["La", "1b", 0, 0.5, 0.2868], ["La", "1c", 0.5, 0, 0.5285], ["La", "1d", 0.5, 0.5, 0.7843], ["Ni", "1a", 0, 0, 0.7338], ["Au", "1b", 0, 0.5, 0.5702], ["Au", "1c", 0.5, 0, 0.2365], ["Au", "1d", 0.5, 0.5, 0.0625]], "relaxed_in": "r²SCAN", "before_relaxation": {"source": "a calculated one from the Alexandria database", "space_group": "Pmm2", "cell": {"a": 3.979, "b": 4.787, "c": 11.32}, "sites": [["La", "1a", 0, 0, 0], ["La", "1b", 0, 0.5, 0.2873], ["La", "1c", 0.5, 0, 0.5275], ["La", "1d", 0.5, 0.5, 0.784], ["Ni", "1a", 0, 0, 0.7335], ["Au", "1b", 0, 0.5, 0.5698], ["Au", "1c", 0.5, 0, 0.2369], ["Au", "1d", 0.5, 0.5, 0.0622]]}}, "values": {"formation_energy_eV_per_atom": -0.723, "energy_above_hull_meV_per_atom": 20, "cohesive_energy_eV_per_atom": 4.55, "band_gap_eV": 0.0, "states_at_fermi_level_per_eV_per_atom": 0.82, "unenhanced_sommerfeld_coefficient_mJ_per_K2_per_mol_of_atoms": 1.94, "density_g_per_cm3": 9.39, "volume_Å3_per_atom": 26.63, "magnetic_order": "none", "formation_energy_with_spin_orbit_eV_per_atom": -0.746, "band_gap_with_spin_orbit_eV": 0.0, "states_at_fermi_level_with_spin_orbit_per_eV_per_atom": 0.79, "dimensions_of_bonding": 3, "is_polar": true, "nearest_neighbours_Å": {"La–Ni": 3.0, "Ni–Au": 3.0, "Au–Au": 3.08, "La–Au": 3.13}, "neighbours": {"La1": "1 Ni at 3.00 Å, 6 Au (4 at 3.18 and 2 at 3.33 Å) and 8 La (4 at 3.94, 2 at 3.98 and 2 at 4.01 Å)", "La2": "7 Au (4 at 3.15, 1 at 3.19 and 2 at 3.22 Å) and 8 La (2 at 3.98, 2 at 4.01 and 4 at 4.13 Å)", "La3": "2 Ni at 3.05 Å, 5 Au (4 at 3.13 and 1 at 3.29 Å) and 4 La (2 at 3.73 and 2 at 3.98 Å)", "La4": "3 Au (2 at 3.13 and 1 at 3.14 Å), 4 Ni at 3.15 Å and 8 La (2 at 3.73, 4 at 3.94 and 2 at 3.98 Å)", "Ni": "7 La (1 at 3.00, 2 at 3.05 and 4 at 3.15 Å) and 2 Au at 3.00 Å", "Au1": "2 Ni at 3.00 Å and 7 La (6 at 3.13 and 1 at 3.19 Å)", "Au2 and Au3": "2 Au at 3.08 Å and 7 La at 3.14 to 3.33 Å"}, "shortest_distances_of_other_pairs_Å": {"Ni–Ni": 3.98}, "lowest_mixture_of_other_formulas": [{"formula": "LaAu", "space_group": "Cmcm", "share_of_atoms": 0.5, "formation_energy_eV_per_atom": -0.9, "structure_is_from": "the Materials Project"}, {"formula": "La2NiAu", "space_group": "Pnma", "share_of_atoms": 0.5, "formation_energy_eV_per_atom": -0.585, "structure_is_by_analogy": true}], "energy_above_that_mixture_meV_per_atom": 20}, "notes_on_the_results": {"notes": ["The relaxed crystal is itself among the listed phases, one from Alexandria.", "No lower state came from starting with parallel or opposed spins."]}, "run_times": {"relaxation_and_ground_state": ["The learned potential PET-OMat, first guess at the structure, which DFT may not use (8 atoms): 9 s on 4 vCPUs (AMD EPYC).", "Our DFT code, r²SCAN single point, 18 runs (8 atoms): from 19 s (180 k-points, light settings) to 52 s (180 k-points, spin-polarised, light settings) on 4 vCPUs (AMD EPYC), summing to 12 min.", "Our DFT code, r²SCAN relaxation (8 atoms, 192 k-points, 5 steps): 17 s on 16 vCPUs (AMD EPYC).", "Our DFT code, r²SCAN single point with band energies (8 atoms, 210 k-points, bands at 210 k-points): 21 s on 16 vCPUs (AMD EPYC).", "Our DFT code, r²SCAN single point with density of states (8 atoms, 96 k-points, 768-point k-mesh for the density of states): 66 s on 4 vCPUs (AMD EPYC).", "Our DFT code, r²SCAN+SOC single point with density of states (8 atoms, 96 k-points, 768-point k-mesh for the density of states): 65 s on 16 vCPUs (AMD EPYC).", "Together these used 80 vCPU-minutes."]}}